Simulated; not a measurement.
{"formula": "ZnTe", "crystal": "ZnTe", "space_group": "F-43m", "property": "the lattice thermal conductivity of a pure crystal", "method": {"programs": "VASP 6.6.1 for the forces, phono3py 4.13 for three-phonon scattering and the Boltzmann equation, FourPhonon 1.3 for four-phonon scattering, and our own scripts for the sum over the three lowest branches, isotope scattering (by Tamura's formula), relaxations and force constants", "steps": ["The pure crystal was relaxed in each method, at 0 K and with no thermal expansion. HSE06's was relaxed in r²SCAN with the hybrid's change in the forces and stress added, as found in a supercell of 64 atoms.", "Its harmonic force constants come from moving each atom by ±0.02 Å, in r²SCAN in a supercell of 216 atoms. HSE06's and PBEsol's are those, plus the method's own difference from r²SCAN in 64 atoms. Each supercell has one k-point, away from Γ, and a cutoff of 420 eV. The dipoles' long-range part has VASP's Born charges in PBEsol, and the electronic permittivity in r²SCAN from our DFT code. It's multiplied by 1.06 in HSE06 and 0.84 in PBEsol, as fitted to their distant force constants.", "Its third- and fourth-order constants were fitted to the forces in small, randomly shaken supercells, in r²SCAN and in PBEsol. HSE06 has no fit of its own. It takes r²SCAN's, with the third order multiplied by 0.99, the ratio of the two methods' cubic forces in one shaken supercell.", "The conductivity is the lattice's alone, with three-phonon, four-phonon and natural isotope scattering, and is a mean over directions unless one is named. Relaxation times were summed over a mesh of 29,791 wavevectors, except in the three lowest branches, which our own script summed over 6,000 distinct ones that crowd towards Γ. There the three- and four-phonon rates are interpolated, with the three-phonon ones near Γ calculated on meshes two and four times as fine. For longer waves than were calculated, both are taken to fall as the square of the frequency. What the full solution of the Boltzmann equation adds to the relaxation times' result was taken from a mesh of 9,261 wavevectors, and the tunnelling between branches was added."], "known_error": "Against measurements on 12 pure diamond, zincblende and wurtzite crystals at 300 K, the conductivity is typically off by 6% in r²SCAN, 7% in HSE06 and 8% in PBEsol, and ten are within 20% in every method. CdTe and ZnTe are 22 to 64% too high, though those samples conduct about a quarter less than handbooks give. No oxide, and no other structure, was among them. "}, "results": {"r²SCAN": {"mean_conductivity_W_per_m_K": {"200 K": 29.7, "300 K": 18.3, "400 K": 12.8, "600 K": 7.64}, "at_300_K_W_per_m_K": {"with no isotope scattering": 19.0, "with boundaries that limit free paths to 20 nm": 3.06, "with boundaries that limit free paths to 100 nm": 6.65, "with boundaries that limit free paths to 1000 nm": 13.0}, "below_which_10_50_and_90_percent_of_the_heat_is_carried_by_relaxation_times_at_300_K": {"frequency_THz": [0.45, 1.0, 2.4], "free_path_nm": [20, 380]}, "highest_phonon_THz": 6.06, "the_three_speeds_of_sound_averaged_over_directions_km_per_s": [2.03, 2.37, 3.9]}, "HSE06": {"mean_conductivity_W_per_m_K": {"200 K": 28.4, "300 K": 17.5, "400 K": 12.2, "600 K": 7.27}, "at_300_K_W_per_m_K": {"with no isotope scattering": 18.2, "with boundaries that limit free paths to 20 nm": 2.95, "with boundaries that limit free paths to 100 nm": 6.41, "with boundaries that limit free paths to 1000 nm": 12.5}, "below_which_10_50_and_90_percent_of_the_heat_is_carried_by_relaxation_times_at_300_K": {"frequency_THz": [0.47, 1.0, 2.4], "free_path_nm": [20, 390]}, "highest_phonon_THz": 6.08, "the_three_speeds_of_sound_averaged_over_directions_km_per_s": [2.02, 2.36, 3.86]}, "PBEsol": {"mean_conductivity_W_per_m_K": {"200 K": 36.4, "300 K": 21.6, "400 K": 14.7, "600 K": 8.43}, "at_300_K_W_per_m_K": {"with no isotope scattering": 22.7, "with boundaries that limit free paths to 20 nm": 2.9, "with boundaries that limit free paths to 100 nm": 6.35, "with boundaries that limit free paths to 1000 nm": 13.5}, "below_which_10_50_and_90_percent_of_the_heat_is_carried_by_relaxation_times_at_300_K": {"frequency_THz": [0.48, 0.91, 2.1], "free_path_nm": [26, 560]}, "highest_phonon_THz": 6.1, "the_three_speeds_of_sound_averaged_over_directions_km_per_s": [1.94, 2.28, 3.83]}}, "structure": {"cell_in_Å": {"r²SCAN": {"a": 6.114}, "HSE06": {"a": 6.138}, "PBEsol": {"a": 6.071}}, "sites_in_r²SCAN": [["Zn", "4a", 0.0, 0.0, 0.0], ["Te", "4c", 0.25, 0.25, 0.25]], "starting_structure": "a measured one from the Crystallography Open Database"}, "run_times": ["r²SCAN relaxation of the host in VASP (2 atoms): 107 s on 16 vCPUs (AMD EPYC).", "r²SCAN single point of the host's supercell in VASP, 36 runs (64 to 216 atoms): 121 to 3,147 s each on 32 vCPUs (AMD EPYC, Intel Xeon).", "r²SCAN force constants of the host in VASP, 2 runs (216 atoms): 10,118 to 16,064 s each on 32 vCPUs (AMD EPYC, Intel Xeon).", "the choice of shaken supercells: 1 s on 4 vCPUs (AMD EPYC).", "r²SCAN forces in a shaken supercell of the host in VASP, 38 runs (16 to 32 atoms): 180 to 1,822 s each on 16 vCPUs (AMD EPYC, Intel Xeon).", "PBEsol relaxation of the host in VASP (2 atoms): 67 s on 16 vCPUs (AMD EPYC).", "PBEsol Born charges of the host in VASP (2 atoms): 280 s on 32 vCPUs (AMD EPYC).", "the fit of the host's anharmonic force constants, 2 runs: 3 s each on 16 vCPUs (AMD EPYC).", "three-phonon and isotope scattering in phono3py, 3 runs: 440 to 814 s each on 16 vCPUs (AMD EPYC, Intel Xeon).", "four-phonon scattering in FourPhonon, 12 runs: 15 to 20 s each on 16 vCPUs (AMD EPYC).", "three-phonon scattering near Γ, on finer meshes, in phono3py, 9 runs: 76 to 208 s each on 16 vCPUs (AMD EPYC, Intel Xeon).", "the pure crystal's Boltzmann equation in phono3py, 3 runs: 204 to 229 s each on 16 vCPUs (AMD EPYC).", "HSE06 single point of the host's supercell in VASP, 20 runs (64 atoms): 490 to 1,288 s each on 32 vCPUs (AMD EPYC, Intel Xeon).", "r²SCAN relaxation of the host, with the hybrid's change in its forces and stress added, in VASP, 2 runs (2 atoms): 85 to 153 s each on 16 vCPUs (AMD EPYC).", "HSE06 force constants of the host in VASP, 2 runs (64 atoms): 1,785 to 1,997 s each on 32 vCPUs (AMD EPYC, Intel Xeon).", "r²SCAN force constants of the host in VASP, 2 runs (64 atoms): 1,348 to 1,742 s each on 16 vCPUs (AMD EPYC).", "PBEsol single point of the host's supercell in VASP, 3 runs (64 atoms): 91 to 119 s each on 32 vCPUs (AMD EPYC, Intel Xeon).", "PBEsol force constants of the host in VASP, 2 runs (64 atoms): 465 to 482 s each on 16 vCPUs (AMD EPYC).", "PBEsol forces in a shaken supercell of the host in VASP, 38 runs (16 to 32 atoms): 98 to 852 s each on 16 vCPUs (AMD EPYC, Intel Xeon)."]}